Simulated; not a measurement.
{"formula": "Li2Mn(CO3)(PO4)", "space_group": "P2_1/m", "property": "orbital make-up of the electronic states", "method": {"name": "r²SCAN+U (U = 1.7 eV on Mn), with Löwdin's projections of the states", "program": "our DFT code", "known_error": "In our tests on eleven compounds of Cr to Ni, VASP's U, which acts on other orbitals than our DFT code's, gave the d states 1 to 9 points more of the valence edge, in one made the lowest empty state another band's, and moved the d states' centre up by up to 0.4 eV and the anion's p down by up to 0.6 in the five where those were compared, while another choice of orbitals often changes a share by 10 to 60% of itself."}, "notes": ["Our DFT code projects the states on free atoms' orbitals, made orthogonal by Löwdin's method, and our own script averages over energy, so counts and shares are approximate.", "A shell's centre is the mean energy of the middle 80% of its filled states, over all its element's atoms, and its marks are the means around their 10% and 90% points. Its count includes its share of the bonds, so a formally empty shell has one too.", "What a shell has below the lowest energy that is counted, as in the 2s bands of N, O and F, is left out, so its count can be short.", "Energies are from the valence-band top, and states are counted down to −12 eV. A shell may have gaps between its marks, so its centre is a mean and needn't be a level. Weight in a distant band can pull a mark far out, and the centre too.", "The U lowers the filled states of the shell that it acts on and raises the empty ones, so these figures depend on its size.", "The shares of the highest filled and the lowest empty state are means over any states that are degenerate with them. Those within 0.3 eV can differ, since a flatter band nearby can outweigh that state.", "The rest of the states lies in shells that aren't named, such as most elements' outer s, or in no orbital, as between the atoms. Most metals' empty p shells aren't projected on, so their neighbours' counts and shares take in part of that weight.", "The remaining notes are on the crystal's structure and ground state.", "In our tests on oxides, the gap in r²SCAN with a U missed measured ones by 0.5 eV on average, and was about as often too wide as too narrow.", "r²SCAN+U can choose the wrong magnetic order, or give one to a crystal that really has none."], "caution": "The crystal's structure or ground state is in some doubt; see the notes after the results.", "structure": {"cell": {"a": 5.073, "b": 6.204, "c": 8.463, "beta": 91.82}, "sites": [["Li", "4f", 0.2168, 0.0195, 0.2873], ["Mn", "2e", 0.7732, 0.25, 0.1493], ["C", "2e", 0.7163, 0.25, 0.4465], ["P", "2e", 0.2971, 0.25, 0.9304], ["O", "2e", 0.1924, 0.25, 0.0978], ["O", "2e", 0.5026, 0.25, 0.362], ["O", "2e", 0.604, 0.25, 0.9438], ["O", "2e", 0.7305, 0.25, 0.5948], ["O", "2e", 0.9343, 0.25, 0.3645], ["O", "4f", 0.1997, 0.0551, 0.8339]], "relaxed_in": "r²SCAN+U (U = 1.7 eV on Mn)", "starting_structure": "a calculated one from the Materials Project"}, "values": {"filled_shells": {"Mn 3d": {"electrons_per_atom": 4.9, "centre_eV": -3.8, "lower_mark_eV": -6.7, "upper_mark_eV": -1.3}, "C 2p": {"electrons_per_atom": 1.4, "centre_eV": -6.48, "lower_mark_eV": -7.3, "upper_mark_eV": -5.4}, "P 3p": {"electrons_per_atom": 1.0, "centre_eV": -6.14, "lower_mark_eV": -7.3, "upper_mark_eV": -3.5}, "O 2p": {"electrons_per_atom": 5.0, "centre_eV": -3.84, "lower_mark_eV": -7.5, "upper_mark_eV": -1.4}}, "shares_within_0.3_eV_of_the_valence_band_top_percent": {"O 2p": 71, "Mn 3d": 26, "the rest": 3}, "shares_within_0.3_eV_of_the_conduction_band_bottom_percent": {"Mn 3d": 56, "O 2p": 34, "P 3p": 2, "the rest": 8}, "shares_of_the_highest_filled_state_percent": {"O 2p": 78, "Mn 3d": 19, "the rest": 2}, "shares_of_the_lowest_empty_state_percent": {"Mn 3d": 57, "O 2p": 30, "P 3p": 3, "the rest": 9}, "other_spins_edge_below_the_valence_band_top_eV": 0.87, "other_spins_edge_above_the_conduction_band_bottom_eV": 2.22, "top_and_bottom_have_opposite_spins": false}, "ground_state": {"method": "r²SCAN+U", "program": "our DFT code", "energy_above_hull_meV_per_atom": 28, "magnetic_order": "ferromagnetic", "kind_of_order_is_decided_in_this_method": false}, "notes_on_the_results": {"notes": ["The remaining notes are on the crystal's structure and ground state.", "Another structure of this formula, one from the Materials Project in space group P-1, lies 12 meV per atom below the crystal.", "The magnetic order is undecided, since the lowest states are too close to rank with confidence.", "The electrons with a U may settle in several states, and this is the lowest that a search found in this cell."]}, "run_times": {"this_property": ["Our DFT code, r²SCAN+U single point with density of states (24 atoms, 60 k-points, 693-point k-mesh for the density of states, spin-polarised): 72 s on 16 vCPUs (Intel Xeon)."]}}